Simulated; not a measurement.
{"formula": "RbBr", "space_group": "Fm-3m", "property": "electronic permittivity and Born charges", "method": {"name": "HSE06 perturbation theory, with the ions held, on the structure from r²SCAN+rVV10", "program": "dft", "known_error": "In our tests of HSE06 on 19 crystals without moments, the electronic permittivity was typically 2% from the measured one, and at worst 35% too low."}, "notes": ["The indices and the reflectance, at normal incidence, hold well below the gap and above the vibrations, and the polarisability is by Clausius and Mossotti's relation.", "The structure's stability wasn't tested in HSE06.", "The remaining notes are on the crystal's structure and ground state.", "The gap of a halide in r²SCAN+rVV10 is typically 25 to 35% too narrow, by our tests."], "structure": {"cell": {"a": 6.847}, "sites": [["Rb", "4a", 0, 0, 0], ["Br", "4b", 0.5, 0.5, 0.5]], "relaxed_in": "r²SCAN+rVV10", "starting_structure": "a measured one from the Crystallography Open Database"}, "values": {"electronic_permittivity": 2.42, "refractive_index": 1.56, "principal_refractive_indices": [1.557, 1.557, 1.557], "birefringence": 0.0, "reflectance_below_the_gap": 0.047, "electronic_polarisability_Å3_per_formula_unit": 6.17, "electronic_permittivity_tensor": [[2.42, 0, 0], [0, 2.42, 0], [0, 0, 2.42]], "born_charges_e": [{"site": "Rb", "mean": 1.15}, {"site": "Br", "mean": -1.15}]}, "measured": ["The measured electronic permittivity is 2.34 (quoted by Onishi and Fu, arXiv:2406.06783, 2024).", "The measured refractive index is 1.553, on a powder (Swanson et al., NBS Circular 539, 1957).", "An index that is measured with visible or near-infrared light lies above its long-wavelength limit, and the more so the nearer the light is to the gap.", "Measured: electronic permittivity 2.33 (rock-salt, square of optical refractive index).", "Measured: electronic permittivity 2.411 (at 589 nm, at sodium D line, not extrapolated to infinite wavelength).", "Measured: electronic permittivity 2.33.", "Measured: refractive index 1.553 (single crystal, at 589 nm, 298 K).", "Measured: refractive index 1.55 (rocksalt, single crystal)."], "ground_state": {"method": "r²SCAN+rVV10", "program": "dft", "energy_above_hull_meV_per_atom": 0, "magnetic_order": "none"}, "run_times": {"this_property": ["HSE06 single point (2 atoms, 3×3×3 k-mesh): 4 s on 16 vCPUs (AMD EPYC).", "HSE06 DFPT permittivity and Born charges with their ground state (2 atoms, 3×3×3 k-mesh, 4×4×4 k-mesh for the field's response in a reduced basis, 8×8×8 k-mesh for the sum of the electric susceptibility, 3×3×3 k-mesh for the exact exchange in that response): 36 s on 16 vCPUs (AMD EPYC).", "Together these used 11 vCPU-minutes."]}}